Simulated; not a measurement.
{"formula": "ErCuW2O8", "space_group": "P-1", "property": "band gap under pressure", "method": {"name": "r²SCAN, from cells of slightly less and more volume with the shape and atoms relaxed, at 0 K", "program": "our DFT code", "known_error": "In our tests of r²SCAN on nine mostly stiff crystals without moments, the gap's dE/d ln V was on average 1.0 eV from the measured one and its dE/dP 7 meV per GPa, though a soft crystal's error per GPa can be many times that; none of those tests used our PAW files with 4f in the core."}, "notes": ["With 4f held in the core, the band edges are those of the other electrons, and the real crystal may have a 4f level between them.", "The slopes leave out spin–orbit coupling, which can change them.", "The remaining notes are on the crystal's structure and ground state.", "Er is calculated as trivalent, with its 4f electrons held in the core, so their moment and levels are left out. Its PAW file is pslibrary's, regenerated with an added f projector that was set by agreement with VASP.", "r²SCAN binds monovalent Cu in oxides too weakly against divalent Cu and the metal, by about 0.1 eV for each Cu atom in our test against measurement. So it makes Cu₂O unstable against CuO and Cu, though the real one is stable.", "r²SCAN puts Cu's and Ag's filled d levels too high, so such a compound's gap is typically 0.8 to 1.5 eV too narrow, and can close.", "The ground state's values with spin–orbit coupling are our DFT code's without it, plus the changes that VASP finds in r²SCAN, since our DFT code can't add it with our PAW files that hold 4f electrons in the core."], "caution": "The crystal's structure or ground state is in some doubt; see the notes after the results.", "values": {"gap_slope_with_pressure_meV_per_GPa": -40.9, "gap_slope_with_log_volume_eV": 3.69, "least_direct_gap_slope_with_log_volume_eV": 3.39, "hydrostatic_bulk_modulus_GPa": 90.1}, "structure": {"cell": {"a": 5, "b": 5.997, "c": 5.982, "alpha": 109.71, "beta": 91.67, "gamma": 113.66}, "sites": [["Er", "1a", 0, 0, 0], ["Cu", "1f", 0.5, 0, 0.5], ["W", "2i", 0.2437, 0.4808, 0.6731], ["O", "2i", 0.0054, 0.2538, 0.7901], ["O", "2i", 0.0334, 0.6953, 0.6705], ["O", "2i", 0.4554, 0.2955, 0.525], ["O", "2i", 0.4869, 0.2628, 0.0689]], "relaxed_in": "r²SCAN", "starting_structure": "a calculated one from the Materials Project"}, "ground_state": {"method": "r²SCAN", "program": "our DFT code", "energy_above_hull_meV_per_atom": 23, "band_gap_eV": 1.3, "band_gap_with_spin_orbit_eV": 1.25, "magnetic_order_without_4f_moments": "none"}, "notes_on_the_results": {"notes": ["With 2% less and more volume (steps of 0.02 in ln V), and the shape and atoms relaxed, the pressure changes by +1.86 and −1.75 GPa, which is a bulk modulus of 90.1 GPa. Each 1% of volume changes a by 0.29%, b by 0.00% and c by 0.59%, and the angles too.", "The r²SCAN gap changes by −75 meV when squeezed and by +72 meV when stretched, so dE/d ln V is 3.69 eV and dE/dP is −40.9 meV per GPa.", "The least direct gap changes by −71 meV when squeezed and by +65 meV when stretched, so its dE/d ln V is 3.39 eV and its dE/dP is −37.6 meV per GPa.", "The remaining notes are on the crystal's structure and ground state.", "Another structure of this formula, one from the Materials Project in space group P2/c, lies 9 meV per atom below the crystal."]}, "run_times": {"this_property": ["Our DFT code, r²SCAN relaxation in a fixed cell, 9 runs (12 atoms, 288 k-points): from 23 s (4 steps) to 45 s (5 steps) on 16 vCPUs (AMD EPYC), summing to 4.8 min.", "Our DFT code, r²SCAN single point with band energies, 3 runs (12 atoms, 64 k-points): from 10 s (bands at 125 k-points) to 12 s (bands at 108 k-points) on 16 vCPUs (AMD EPYC), summing to 33 s.", "Together these used 85 vCPU-minutes."]}}